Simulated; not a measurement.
{"formula": "C8H6Br2Cu2N4", "space_group": "P2_1/c", "property": "one free layer's structure and bands, and the energy to peel it off the crystal", "method": {"name": "r²SCAN+rVV10, with HSE06 for the gap that is marked so", "program": "dft", "known_error": "In our tests its exfoliation energies lay within the wide scatter of measurements for three crystals and 35% under the one measurement for a fourth, the gaps of 11 monolayers were on average a fifth narrower than tunnelling spectra give on a substrate (which itself narrows them), and the ionisation energies of three dichalcogenides were within 0.15 eV of the usual values on a substrate, so that with the narrow gaps their affinities came out 0.4 to 0.6 eV too large, while wide-gap BN's ionisation energy was 1.5 eV too small. Those tests were all without HSE06."}, "notes": ["Energies are for each Å² that the layer has in the crystal.", "X lies along the layer's a, and Y along its b.", "The layer's values leave out spin–orbit coupling.", "The shortest contact between the crystal's layers is H–Br.", "The layer was relaxed with about 14 Å of vacuum between its images, keeping its symmetry, and wasn't tested for distortions or unstable vibrations.", "The space group and the ground state are the bulk crystal's, as are the sizes of the errors in the later notes, though their warnings about the method hold for the layer too.", "The remaining notes are on the crystal's structure and ground state.", "r²SCAN binds monovalent Cu in halides too weakly against divalent Cu and the metal, by 0.3 to 0.5 eV for each Cu atom in our tests against measurement. So it makes the real CuCl, CuBr and CuI unstable, and halides with less Cu too stable.", "r²SCAN+rVV10 puts Cu's and Ag's filled d levels too high, so such a compound's gap is typically 0.6 to 1.1 eV too narrow, and can close."], "caution": "Some of these results are doubtful; see the notes after them.", "values": {"exfoliation_energy_meV_per_Å2": null, "exfoliation_energy_without_relaxing_the_layer_meV_per_Å2": 37.1, "layer_band_gap_eV": null, "layer_spacing_in_the_crystal_Å": 5.86, "shortest_contact_between_layers_Å": 2.73}, "structure": {"free_layer": {"layer_group_in_its_standard_setting": "p2_1/b11", "cell": {"a": 6.778, "b": 16.115, "gamma": 90.0}, "columns": ["element", "x", "y", "height_Å"], "atoms": [["Cu", 0.4584, 0.2429, -2.167], ["Cu", 0.9584, 0.2571, -2.167], ["Cu", 0.0416, 0.7429, 2.167], ["Cu", 0.5416, 0.7571, 2.167], ["C", 0.3631, 0.0762, -1.339], ["C", 0.8631, 0.4238, -1.339], ["C", 0.2558, 0.0131, -0.764], ["C", 0.7558, 0.4869, -0.764], ["C", 0.4926, 0.3914, -0.684], ["C", 0.9926, 0.1086, -0.684], ["C", 0.0622, 0.0298, -0.349], ["C", 0.5622, 0.4702, -0.349], ["C", 0.4378, 0.5298, 0.349], ["C", 0.9378, 0.9702, 0.349], ["C", 0.0074, 0.8914, 0.684], ["C", 0.5074, 0.6086, 0.684], ["C", 0.2442, 0.5131, 0.764], ["C", 0.7442, 0.9869, 0.764], ["C", 0.1369, 0.5762, 1.339], ["C", 0.6369, 0.9238, 1.339], ["N", 0.2928, 0.1531, -1.528], ["N", 0.7928, 0.3469, -1.528], ["N", 0.1008, 0.1676, -1.265], ["N", 0.6008, 0.3324, -1.265], ["N", 0.3992, 0.6676, 1.265], ["N", 0.8992, 0.8324, 1.265], ["N", 0.2072, 0.6531, 1.528], ["N", 0.7072, 0.8469, 1.528], ["H", 0.0135, 0.4322, -1.683], ["H", 0.5135, 0.0678, -1.683], ["H", 0.324, 0.9529, -0.646], ["H", 0.824, 0.5471, -0.646], ["H", 0.3412, 0.3731, -0.515], ["H", 0.8412, 0.1269, -0.515], ["H", 0.1588, 0.8731, 0.515], ["H", 0.6588, 0.6269, 0.515], ["H", 0.176, 0.4529, 0.646], ["H", 0.676, 0.0471, 0.646], ["H", 0.4865, 0.9322, 1.683], ["H", 0.9865, 0.5678, 1.683], ["Br", 0.223, 0.3279, -3.397], ["Br", 0.723, 0.1721, -3.397], ["Br", 0.277, 0.8279, 3.397], ["Br", 0.777, 0.6721, 3.397]], "relaxed_in": "r²SCAN+rVV10"}, "bulk_crystal": {"cell": {"a": 6.369, "b": 13.754, "c": 6.691, "beta": 113.04}, "sites": [["Cu", "4e", 0.0106, 0.2357, 0.2295], ["C", "4e", 0.1948, 0.5526, 0.2394], ["C", "4e", 0.3154, 0.6118, 0.922], ["C", "4e", 0.3384, 0.0069, 0.6847], ["C", "4e", 0.4145, 0.5255, 0.0272], ["N", "4e", 0.1183, 0.6383, 0.1438], ["N", "4e", 0.1693, 0.6647, 0.9741], ["H", "4e", 0.1377, 0.5327, 0.3668], ["H", "4e", 0.3523, 0.6419, 0.7896], ["H", "4e", 0.3893, 0.0754, 0.7696], ["Br", "4e", 0.2561, 0.172, 0.0566]], "relaxed_in": "r²SCAN+rVV10", "starting_structure": "a measured one from the Crystallography Open Database"}}, "ground_state": {"method": "r²SCAN+rVV10", "program": "dft", "energy_above_hull_meV_per_atom": 294, "magnetic_order": "none"}, "notes_on_the_results": {"notes": ["The state of the free layer is in doubt, since its cell was still changing at our limit on its steps. So the relaxed layer's figures are unreliable, and none is given as a value. Its structure is given as its runs left it.", "The layer changes its shape when it's freed, with atoms moving by up to 1.0 Å.", "The layer's gap comes out indirect, with its valence top at Γ and its conduction bottom at a point 0.7 of the way from Γ to X, but by under 0.1 eV, too little for the method to settle.", "In HSE06, by the DFT code, at the same positions and without spin–orbit coupling, the layer's gap is 1.12 eV, direct or nearly so. The crystal's gap in HSE06 is 1.68 eV."]}, "run_times": {"this_property": ["r²SCAN+rVV10 single point, 11 runs (44 atoms): from 14 s (105 k-points) to 25 s (10 k-points, cell with vacuum) on 16 vCPUs (AMD EPYC), summing to 3.8 min.", "r²SCAN+rVV10 relaxation in a fixed cell, 12 runs (44 atoms): from 38 s (15 k-points, cell with vacuum, 7 steps) to 65 s (15 k-points, cell with vacuum, 11 steps) on 16 vCPUs (AMD EPYC), summing to 10 min.", "r²SCAN+rVV10 single point with band energies, 3 runs (44 atoms, 10 k-points, cell with vacuum): from 58 s (bands at 33 k-points) to 71 s (bands at 30 k-points) on 16 vCPUs (AMD EPYC), summing to 3.3 min.", "HSE06 single point with band energies, 2 runs (44 atoms): 41 s (3 k-points, bands at 3 k-points, cell with vacuum) and 76 s (30 k-points, bands at 4 k-points) on 32 vCPUs (AMD EPYC).", "Together these used 5.6 vCPU-hours."]}}